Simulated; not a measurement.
{"formula": "(NH4)2PO3F", "space_group": "Pna2_1", "property": "spontaneous polarisation and its reversal", "method": {"name": "r²SCAN+rVV10, by the Berry phase along a path from a relaxed non-polar structure, at 0 K", "program": "The DFT code, with our own scripts for that structure, the path, the branch and the barrier", "known_error": "In our only test against measurement of a route that moves protons, the tilting of thiourea's molecules, the polarisation was 1.9 times the measured one, and in ice a route that passes them between molecules gave one opposite to the molecules' own dipoles."}, "notes": ["The polarisation is the change from the reference, a non-polar structure halfway to the reversed crystal, on the one branch that the Berry phase follows over 8 points of a path from there to the crystal, which are interpolated and not relaxed. It is the charge that this route carries, and one that moves other atoms, or turns whole molecules, can give another size or the opposite sign.", "Protons move on this route. One that turns whole molecules or groups right over isn't tried, and may be far easier, with a polarisation of another size or the opposite sign.", "The reference was relaxed with its symmetry held, and is given with its own axes, origin and order of sites.", "The reference is the top of the path. Another route could be easier.", "The ideal field comes from the path's steepest slope of the energy against the polarisation, with the whole crystal turning over at once. Real crystals switch at far lower fields, by moving the walls between domains, if they don't break down first.", "References were sought only in the crystal's primitive cell. An antipolar order that needs a larger cell wasn't tried, and could lie far lower, even below the crystal.", "The remaining notes are on the crystal's structure and ground state.", "In a crystal of molecules, the gap in r²SCAN+rVV10 was typically 35 to 45% narrower than by G₀W₀ in our tests."], "caution": "Some of these results are doubtful; see the notes after them.", "structure": {"cell": {"a": 7.865, "b": 11.289, "c": 5.943}, "sites": [["N", "4a", 0.0908, 0.1884, 0], ["N", "4a", 0.1403, 0.5395, 0.0041], ["H", "4a", 0.0303, 0.8245, 0.563], ["H", "4a", 0.0098, 0.5291, 0.0188], ["H", "4a", 0.0905, 0.2175, 0.8373], ["H", "4a", 0.1589, 0.1098, 1.0085], ["H", "4a", 0.1557, 0.2498, 0.0981], ["H", "4a", 0.1726, 0.6255, 0.0519], ["H", "4a", 0.1766, 0.5232, 0.8391], ["H", "4a", 0.2009, 0.4774, 0.1043], ["P", "4a", 0.1883, 0.8736, 0.9859], ["O", "4a", 0.2012, 0.7704, 0.1436], ["O", "4a", 0.2144, 0.4842, 0.5569], ["O", "4a", 0.2143, 0.8464, 0.7378], ["F", "4a", 0.0065, 0.0844, 0.498]], "relaxed_in": "r²SCAN+rVV10", "starting_structure": "a measured one from the Crystallography Open Database"}, "values": {"spontaneous_polarisation_μC_per_cm2": 5.9, "switching_barrier_upper_bound_meV_per_atom": 18.7, "polar_well_depth_upper_bound_meV_per_atom": 18.7, "ideal_switching_field_upper_bound_MV_per_cm": 95.1, "its_components_along_the_axes_μC_per_cm2": {"c": 6.0}, "quanta_between_branches_μC_per_cm2": {"c": 18.0}, "shifts_along_the_polarisation_Å": {"N1": 0.01, "N2": 0.04, "H1": 0.39, "H2": 0.12, "H3": -0.13, "H4": 0.06, "H5": -0.23, "H6": 0.32, "H7": -0.09, "H8": -0.22, "P": -0.07, "O1": -0.41, "O2": 0.35, "O3": -0.27, "F": 0.0}, "reference_band_gap_eV": 5.06, "reference_energy_above_the_crystal_meV_per_atom": 18.7, "reference_structure": {"space_group": "Pnma", "cell": {"a": 7.901, "b": 5.897, "c": 11.35}, "sites": [["N", "4c", 0.0936, 0.25, 0.1816], ["N", "4c", 0.1414, 0.25, 0.5444], ["H", "4c", 0.0086, 0.25, 0.538], ["H", "4c", 0.1422, 0.25, 0.0976], ["H", "4c", 0.1748, 0.25, 0.632], ["H", "4c", 0.4646, 0.25, 0.3177], ["H", "8d", 0.1433, 0.1104, 0.2248], ["H", "8d", 0.1887, 0.1062, 0.5053], ["P", "4c", 0.186, 0.25, 0.8634], ["O", "4c", 0.2946, 0.25, 0.9752], ["O", "8d", 0.1966, 0.0352, 0.7927], ["F", "4c", 0.4965, 0.25, 0.5832]]}}, "ground_state": {"method": "r²SCAN+rVV10", "program": "dft", "energy_above_hull_meV_per_atom": 0, "magnetic_order": "none"}, "notes_on_the_results": {"notes": ["The shifts of the crystal's sites run from the reference to the crystal, and are measured from the mean of the F atoms. The largest shift in any direction is 0.68 Å, of O.", "The path has a gap at every point that was calculated.", "The search went on to far references, which take a large shear, or a shift of over 1.2 Å for some atom or 0.56 Å as a root mean square, but any that DFT was given couldn't be relaxed, or changed too far as it relaxed."]}, "run_times": {"this_property": ["r²SCAN+rVV10 relaxation, 7 runs (60 atoms): from 7 s (18 k-points, 2 steps) to 37 s (3×3×3 k-mesh, 22 steps) on 16 vCPUs, summing to 2.5 min.", "r²SCAN+rVV10 single point with band energies, 2 runs (60 atoms, 16 k-points): 10 s (bands at 59 k-points) and 15 s (bands at 14 k-points) on 16 vCPUs.", "r²SCAN+rVV10 single point with Berry-phase polarisation, 8 runs (60 atoms, 60 k-points): 10 to 33 s each on 16 vCPUs, summing to 2.5 min.", "The learned potential PET-OMat, screening of polarisation-switching paths (60 atoms, 2 paths): 2.1 min on 4 vCPUs (AMD EPYC).", "r²SCAN+rVV10 relaxation, unconverged, 2 runs (60 atoms, 16 k-points, 30 steps): 46 to 56 s each on 16 vCPUs (AMD EPYC).", "Together these used 2.0 vCPU-hours."]}}